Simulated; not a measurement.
{"material": "amorphous SiO₂/largely crystalline HfO₂ with an oxide layer of 75% Li and 25% Pr", "family": "dipole layers between amorphous silica and largely crystalline hafnia", "design": {"dopant": "Pr", "codopant": "Li", "share": 75}, "added_cations_1e14_per_cm2": {"Li": 5.44, "Pr": 1.81}, "method": "Learned potentials made this structure. NEP89 quenched the two films, and PET-MAD relaxed them, and then, with every mass set to 25 u, melted the middle of the stack at 5000 K, held it at 3200 K for 4.5 ps, cooled it to 1400 K in 9 ps and then to 100 K, and relaxed it. r²SCAN in our DFT code at 500 eV (PAW, Γ point, dipole correction) then relaxed it for up to 12 steps, towards 0.12 eV/Å. Atoms tagged 0 stayed where the potentials put them, and those tagged 2 moved as one body. The undoped stacks' and crystalline oxides' values were calculated beforehand in our DFT code, with the same PAW files. A threshold shift is the vacuum step of a blank, which is the same stack with a layer of HfO₂, less this stack's. The learned potential is poor for open 4f shells, so it melted La in place of Pr, and only the DFT relaxation tells the two apart. There Pr is trivalent, with its 4f electrons held in the core, so their levels are left out of the gap.", "check_against_measurements": "This method missed its check: for six elements, differences between mean shifts were 0.32 V off, where 0.25 was allowed and predicting no change gives 0.44. That supports a large change's direction, and not its size. The other quantities are unchecked. No measured shift was compared for Li. No measured shift was compared for Pr.", "limits": "There is no silicon channel, gate metal or fixed charge, and the layer was put at the interface by hand. The potentials have no explicit long-range electrostatics. PET-MAD's energies favour large dipoles more than r²SCAN's do, so it probably exaggerates differences between layers. The slab's free faces can set its gap. The melt's height is fixed by an assumed volume for each oxide, which the added thickness mostly repeats.", "note": "This is one small glass. Its step scatters from glass to glass by 0.6 to 1.2 V, depending on the layer, so only the mean of many is a prediction. A state's shares are as our DFT code divides it among the atoms, and another division would give other shares.", "caution": "Some of these results are doubtful; see the notes after them.", "zero_of_the_shifts": "The blank only adds HfO₂ to HfO₂, which should shift nothing, yet its vacuum step lies 0.26 ± 0.05 V from that of the stack with no layer, for an unknown cause. So the zero of these shifts is unsure by about that much, and those from the blank were mostly more negative than the measured ones.", "threshold_shift_of_all_cells_V": {"mean": -0.906, "standard_error": 0.068, "cells": 128, "mean_from_the_stack_with_no_layer": -0.641}, "r2SCAN": {"vacuum_step_hafnia_less_silica_eV": -1.099, "slab_gap_eV": 4.097, "highest_filled_state_shares": {"O": 0.96, "Si": 0.0, "Hf": 0.03, "Li": 0.01, "Pr": 0.0}, "lowest_empty_state_shares": {"O": 0.39, "Si": 0.0, "Hf": 0.61, "Li": 0.0, "Pr": 0.0}, "threshold_shift_V": -0.597, "largest_force_left_eV_per_angstrom": 0.103, "dopants": {"Li": {"effective_coordination_number": 3.12, "oxygen_bond_angstrom": 1.949, "share_of_its_oxygens_on_Si": 0.5, "share_of_its_oxygens_on_Hf": 0.72}, "Pr": {"effective_coordination_number": 6.0, "oxygen_bond_angstrom": 2.515, "share_of_its_oxygens_on_Si": 0.67, "share_of_its_oxygens_on_Hf": 0.33}}, "Si_O_Si_bridges": 41, "oxygens_on_one_Si": 14, "O_O_bonds": 0}, "structure_from_the_learned_potentials": {"cell_angstrom": [10.5, 10.5, 28.0], "elements": "O O O O O Si Si O O O O O O O Si O O Si O O O Si Si Si Si O O Si O O O Si O Si O O O O O O O Si O O O Si O Si O O Si Si O O Si O Si O O Si Si O O O Si O Si O O Si O Si O O O O Hf Hf O Hf Hf O O O O O O O O Hf O O Hf Hf O Hf O Hf Hf O O O Hf O Hf Hf O Hf O Hf O O O O Hf O Hf Hf O Hf O Hf O Hf O O O O O O O O O O O O O O O Hf Hf Hf O O O O O Li Li Li O O O Li Li Pr Li Pr", "tags": "00010000110000011110000101110100111110010010011010111110110100111001111021121221221111122221212221111121122211212212122211121112221211222121211211111111111111", "positions_angstrom": [[8.595, 2.858, 5.214], [7.49, 2.323, 7.524], [4.572, 2.184, 7.808], [3.462, 4.164, 9.576], [8.938, 7.068, 8.465], [7.246, 3.088, 6.115], [4.482, 1.883, 6.219], [7.182, 4.684, 6.397], [6.612, 4.282, 11.088], [2.945, 1.272, 9.29], [0.291, 10.341, 7.878], [3.583, 8.041, 5.762], [9.866, 8.601, 6.172], [5.073, 6.066, 6.326], [10.054, 2.414, 5.816], [9.37, 6.729, 14.315], [1.478, 6.725, 13.74], [3.939, 2.593, 9.24], [4.4, 3.664, 12.457], [5.875, 2.416, 5.535], [7.478, 7.368, 6.364], [3.532, 6.531, 6.366], [8.811, 2.454, 8.446], [5.467, 8.628, 10.639], [6.568, 6.095, 6.9], [8.704, 3.686, 9.498], [2.49, 9.754, 10.639], [5.317, 6.885, 14.742], [2.935, 6.519, 7.886], [1.501, 5.892, 10.018], [10.207, 0.818, 5.478], [3.209, 9.513, 6.35], [3.257, 2.311, 14.503], [9.86, 9.64, 11.874], [0.657, 0.062, 12.27], [2.609, 1.738, 11.968], [9.008, 1.145, 9.364], [2.65, 5.409, 5.552], [6.499, 6.269, 8.522], [5.095, 2.296, 10.336], [4.184, 0.282, 5.974], [2.167, 3.931, 6.093], [9.038, 4.172, 12.217], [8.343, 9.506, 7.991], [10.048, 2.59, 7.426], [7.631, 6.905, 9.484], [6.741, 6.566, 14.045], [9.527, 10.202, 8.888], [8.349, 6.041, 10.647], [0.786, 3.398, 5.39], [3.018, 2.916, 13.02], [2.243, 0.153, 11.986], [9.865, 9.387, 10.232], [4.909, 9.779, 9.625], [0.125, 7.619, 13.796], [2.064, 4.099, 7.728], [3.368, 10.184, 9.32], [3.249, 10.072, 13.132], [1.741, 9.798, 5.754], [8.234, 4.392, 10.89], [8.673, 8.107, 7.196], [3.147, 9.31, 7.952], [10.229, 8.068, 12.244], [5.669, 9.464, 12.018], [4.771, 9.522, 13.343], [3.262, 2.797, 5.688], [2.335, 5.307, 8.798], [6.978, 8.204, 10.157], [6.59, 2.112, 12.521], [5.694, 3.063, 11.615], [8.532, 10.239, 12.518], [0.245, 10.005, 6.288], [4.075, 2.439, 22.72], [5.406, 2.484, 18.962], [2.724, 2.188, 18.549], [1.633, 2.438, 22.78], [10.014, 10.167, 15.954], [2.782, 4.188, 22.354], [9.283, 7.687, 20.766], [7.396, 0.91, 13.835], [0.194, 5.937, 21.256], [9.323, 9.442, 22.716], [2.512, 5.755, 18.533], [10.465, 5.955, 19.194], [4.511, 7.372, 10.91], [4.482, 8.058, 13.943], [1.136, 3.792, 16.767], [9.323, 2.442, 22.718], [6.881, 2.44, 22.773], [2.781, 0.687, 22.353], [6.562, 0.69, 20.955], [7.595, 7.246, 18.176], [8.028, 4.189, 22.347], [3.76, 4.289, 18.741], [1.633, 9.436, 22.779], [0.196, 2.439, 21.25], [9.285, 0.696, 20.762], [2.615, 2.352, 16.43], [4.337, 0.706, 18.638], [3.689, 7.844, 17.431], [0.33, 9.16, 19.197], [1.379, 0.665, 16.553], [2.782, 7.686, 22.356], [4.094, 0.834, 16.693], [7.964, 6.71, 15.849], [5.444, 5.94, 21.246], [6.558, 4.19, 20.956], [8.029, 7.688, 22.348], [6.631, 2.124, 15.462], [0.924, 0.661, 18.596], [4.035, 0.69, 20.768], [9.048, 0.924, 14.901], [6.882, 5.94, 22.771], [4.075, 9.442, 22.725], [9.566, 7.581, 18.307], [4.033, 7.694, 20.769], [2.218, 7.88, 18.794], [8.031, 0.69, 22.345], [1.31, 0.688, 20.964], [0.197, 9.437, 21.249], [8.939, 8.52, 16.479], [10.04, 4.223, 18.118], [5.449, 9.478, 19.038], [5.444, 2.439, 21.247], [1.936, 4.088, 13.021], [0.441, 8.96, 14.62], [0.139, 2.468, 19.157], [1.308, 4.19, 20.968], [1.635, 5.937, 22.786], [4.078, 5.94, 22.722], [9.634, 0.406, 17.781], [6.883, 9.44, 22.774], [2.672, 9.938, 18.69], [1.002, 7.72, 17.268], [9.28, 4.195, 20.763], [4.031, 4.193, 20.766], [9.323, 5.939, 22.727], [8.303, 3.255, 17.895], [1.31, 7.684, 20.967], [5.615, 7.603, 18.174], [5.444, 9.44, 21.25], [6.51, 3.331, 16.968], [4.196, 3.752, 16.866], [6.56, 7.69, 20.957], [9.504, 5.831, 16.937], [5.938, 7.541, 16.148], [5.206, 5.794, 19.038], [8.195, 6.003, 12.954], [0.13, 3.85, 12.869], [4.921, 1.379, 15.132], [6.929, 5.028, 16.255], [4.12, 5.81, 14.789], [5.697, 10.396, 14.328], [8.726, 1.59, 18.91], [2.969, 9.703, 16.576], [3.124, 6.044, 12.134], [10.451, 7.001, 10.327], [2.115, 5.992, 15.98]]}, "structure_after_r2SCAN": {"cell_angstrom": [10.5, 10.5, 28.0], "elements": "O O O O O Si Si O O O O O O O Si O O Si O O O Si Si Si Si O O Si O O O Si O Si O O O O O O O Si O O O Si O Si O O Si Si O O Si O Si O O Si Si O O O Si O Si O O Si O Si O O O O Hf Hf O Hf Hf O O O O O O O O Hf O O Hf Hf O Hf O Hf Hf O O O Hf O Hf Hf O Hf O Hf O O O O Hf O Hf Hf O Hf O Hf O Hf O O O O O O O O O O O O O O O Hf Hf Hf O O O O O Li Li Li O O O Li Li Pr Li Pr", "tags": "00010000110000011110000101110100111110010010011010111110110100111001111021121221221111122221212221111121122211212212122211121112221211222121211211111111111111", "positions_angstrom": [[8.595, 2.858, 5.214], [7.49, 2.323, 7.524], [4.572, 2.184, 7.808], [3.472, 4.121, 9.602], [8.938, 7.068, 8.465], [7.246, 3.088, 6.115], [4.482, 1.883, 6.219], [7.182, 4.684, 6.397], [6.685, 4.111, 11.168], [2.975, 1.229, 9.318], [0.291, 10.341, 7.878], [3.583, 8.041, 5.762], [9.866, 8.601, 6.172], [5.073, 6.066, 6.326], [10.054, 2.414, 5.816], [9.559, 6.375, 14.243], [1.648, 6.446, 13.63], [3.968, 2.55, 9.261], [4.495, 3.418, 12.496], [5.875, 2.416, 5.535], [7.478, 7.368, 6.364], [3.532, 6.531, 6.366], [8.811, 2.454, 8.446], [5.483, 8.55, 10.575], [6.568, 6.095, 6.9], [8.716, 3.707, 9.449], [2.556, 9.634, 10.631], [5.479, 6.503, 14.646], [2.935, 6.519, 7.886], [1.543, 5.842, 10.059], [10.207, 0.818, 5.478], [3.209, 9.513, 6.35], [3.394, 1.939, 14.522], [9.942, 9.433, 11.858], [0.725, -0.16, 12.318], [2.734, 1.477, 12.039], [9.01, 1.145, 9.369], [2.65, 5.409, 5.552], [6.499, 6.269, 8.522], [5.158, 2.212, 10.305], [4.184, 0.282, 5.974], [2.167, 3.931, 6.093], [9.178, 4.116, 12.136], [8.343, 9.506, 7.991], [10.048, 2.59, 7.426], [7.645, 6.876, 9.485], [6.905, 6.142, 13.978], [9.527, 10.202, 8.888], [8.31, 5.981, 10.65], [0.786, 3.398, 5.39], [3.141, 2.648, 13.095], [2.315, -0.089, 12.044], [9.916, 9.342, 10.204], [4.952, 9.724, 9.572], [0.281, 7.312, 13.724], [2.064, 4.099, 7.728], [3.404, 10.144, 9.329], [3.272, 9.703, 13.172], [1.741, 9.798, 5.754], [8.273, 4.332, 10.878], [8.673, 8.107, 7.196], [3.147, 9.31, 7.952], [10.33, 7.847, 12.19], [5.658, 9.381, 11.962], [4.821, 9.194, 13.31], [3.262, 2.797, 5.688], [2.335, 5.307, 8.798], [7.022, 8.19, 10.139], [6.669, 1.831, 12.484], [5.793, 2.849, 11.635], [8.585, 9.952, 12.499], [0.245, 10.005, 6.288], [4.191, 1.812, 22.656], [5.518, 1.866, 18.905], [2.834, 1.608, 18.509], [1.749, 1.811, 22.717], [10.027, 9.696, 15.937], [2.898, 3.561, 22.291], [9.399, 7.06, 20.703], [7.401, 0.555, 13.803], [0.31, 5.31, 21.193], [9.439, 8.816, 22.653], [2.59, 5.161, 18.488], [10.557, 5.343, 19.13], [4.564, 7.267, 10.826], [4.682, 7.653, 13.759], [1.256, 3.272, 16.692], [9.439, 1.815, 22.655], [6.997, 1.813, 22.71], [2.897, 0.06, 22.29], [6.678, 0.063, 20.892], [7.704, 6.675, 18.087], [8.144, 3.562, 22.284], [3.819, 3.7, 18.71], [1.749, 8.809, 22.716], [0.312, 1.812, 21.187], [9.401, 0.069, 20.699], [2.686, 1.799, 16.41], [4.444, 0.097, 18.561], [3.787, 7.172, 17.329], [0.448, 8.53, 19.13], [1.409, 0.162, 16.514], [2.898, 7.059, 22.293], [4.148, 0.264, 16.626], [8.11, 6.22, 15.777], [5.56, 5.313, 21.183], [6.674, 3.563, 20.893], [8.145, 7.062, 22.285], [6.669, 1.763, 15.397], [1.012, 0.065, 18.558], [4.151, 0.063, 20.705], [8.987, 0.446, 14.96], [6.998, 5.313, 22.708], [4.191, 8.815, 22.662], [9.675, 6.982, 18.255], [4.149, 7.067, 20.706], [2.316, 7.265, 18.706], [8.148, 0.063, 22.282], [1.426, 0.062, 20.901], [0.313, 8.81, 21.186], [9.06, 7.984, 16.445], [10.148, 3.653, 18.022], [5.538, 8.853, 18.962], [5.56, 1.812, 21.184], [2.072, 3.828, 13.173], [0.571, 8.624, 14.592], [0.244, 1.89, 19.084], [1.424, 3.563, 20.905], [1.751, 5.31, 22.723], [4.194, 5.313, 22.659], [9.71, -0.183, 17.802], [6.999, 8.813, 22.711], [2.774, 9.334, 18.572], [1.116, 7.088, 17.178], [9.396, 3.568, 20.7], [4.147, 3.567, 20.703], [9.439, 5.312, 22.664], [8.4, 2.722, 17.804], [1.426, 7.057, 20.904], [5.721, 6.997, 18.087], [5.56, 8.814, 21.187], [6.578, 2.893, 16.95], [4.269, 3.235, 16.83], [6.676, 7.064, 20.894], [9.599, 5.264, 16.846], [6.072, 7.134, 16.062], [5.31, 5.176, 18.969], [8.376, 5.838, 12.877], [0.274, 3.832, 12.829], [4.998, 0.972, 15.154], [6.97, 4.605, 16.259], [4.276, 5.435, 14.654], [5.754, 9.998, 14.349], [8.81, 1.06, 18.842], [2.985, 9.158, 16.481], [3.326, 5.772, 12.11], [10.528, 6.925, 10.371], [2.288, 5.431, 15.884]]}, "notes_on_the_results": {"known_limit": "Where our DFT code holds a lanthanide's 4f shell in the core, it uses pslibrary's PAW files with an added f projector. That projector was set by agreement with VASP, so a repeat in VASP isn't wholly independent. "}, "run_times": ["melt and quench of 2 cells with the learned potential PET-MAD, 64 runs (158 atoms): 2,025 to 6,160 s each on 4 vCPUs (AMD EPYC, Intel Xeon).", "r²SCAN relaxation in our DFT code, 128 runs (158 atoms): 114 to 981 s each on 16 vCPUs (AMD EPYC, Intel Xeon).", "HSE06 single point in our DFT code, 4 runs (158 atoms): 711 to 928 s each on 16 vCPUs (Intel Xeon)."]}